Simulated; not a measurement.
{"series": "added H (1 for each (1×1) cell), on H-ended (110) faces of the class: group IV", "what_changes": "the material, and with it the slab's cell and thickness", "about": "These values are gathered from the members' own records, and the series may have further members that aren't given here. A pair of members is compared in the methods that have both. The methods disagree on it if two put it in opposite orders, each by more than any stated margin, and it's otherwise too close to tell if one is within that margin. Signs are counted likewise. A percentage is null where the mean size is within the margin. Agreement between methods doesn't show that they're right.", "quantities": [{"quantity": "the mean energy of 1/2 H₂(g) → H(surface), in eV", "methods_and_checks": ["r²SCAN+rVV10, on the lowest structures that a search on learned potentials and DFT's relaxations found. A mean or a change counts from the starting surface. RPBE, rev-vdW-DF2 and HSE06 are single points on the r²SCAN+rVV10 structures and lattice, and of those only rev-vdW-DF2 has dispersion. The cell keeps the untreated lattice, so a modified layer can be strained. Energies have no zero-point, thermal or spin–orbit terms, and none is a barrier. Against measurements, r²SCAN+rVV10 overbound atoms on metals by a mean 12% of their bonds (28% for halogens), where RPBE erred by 5%, and its shifts of levels were off by 38%. Both missed our marks. No binding energy was checked on a semiconductor."], "members": [{"member": "Ge(110), with one H on each top Ge atom, at 4.4 per nm²", "note": "Back bonds broken in the cell: 5. Added atoms that lie beneath a neighbour: 0. Atoms other than H, N, O, S and halogens that lie over 1.2 Å from the starting places that they best match: 2 Ge (up to 4.9 Å; 2 lifted by over 1.5 Å, and at most 2.1). New bonds among the surface's own atoms: 2 Ge–Ge.", "r²SCAN+rVV10": 0.17, "RPBE": 0.22, "rev-vdW-DF2": 0.19, "HSE06": 0.16}, {"member": "Si(110), with one H on each top Si atom, at 4.8 per nm²", "note": "Back bonds broken in the cell: 5. Added atoms that lie beneath a neighbour: 0. Atoms other than H, N, O, S and halogens that lie over 1.2 Å from the starting places that they best match: 2 Si (up to 4.8 Å; 2 lifted by over 1.5 Å, and at most 2.1). New bonds among the surface's own atoms: 2 Si–Si.", "r²SCAN+rVV10": 0.05, "RPBE": 0.11, "rev-vdW-DF2": 0.06, "HSE06": 0.05}], "agreement": {"margin": 0.03, "all methods": {"on_each_member's_sign": {"agree": 2, "disagree": 0}, "on_each_pair's_order": {"agree": 1, "disagree": 0}}, "RPBE against r²SCAN+rVV10": {"on_each_member's_sign": {"agree": 2, "disagree": 0}, "on_each_pair's_order": {"agree": 1, "disagree": 0}, "mean_difference": 0.055, "mean_absolute_difference_as_percent_of_the_mean_size": 50.0, "mean_absolute_difference_in_changes_between_members_as_percent_of_their_mean_size": 8.3}, "rev-vdW-DF2 against r²SCAN+rVV10": {"on_each_member's_sign": {"agree": 2, "disagree": 0}, "on_each_pair's_order": {"agree": 1, "disagree": 0}, "mean_difference": 0.015, "mean_absolute_difference_as_percent_of_the_mean_size": 13.6, "mean_absolute_difference_in_changes_between_members_as_percent_of_their_mean_size": 8.3}, "HSE06 against r²SCAN+rVV10": {"on_each_member's_sign": {"agree": 2, "disagree": 0}, "on_each_pair's_order": {"agree": 1, "disagree": 0}, "mean_difference": -0.005, "mean_absolute_difference_as_percent_of_the_mean_size": 4.5, "mean_absolute_difference_in_changes_between_members_as_percent_of_their_mean_size": 8.3}}}, {"quantity": "the rise of the vacuum level over the slab's inside, in eV", "methods_and_checks": ["r²SCAN+rVV10, on the lowest structures that a search on learned potentials and DFT's relaxations found. A mean or a change counts from the starting surface. RPBE, rev-vdW-DF2 and HSE06 are single points on the r²SCAN+rVV10 structures and lattice, and of those only rev-vdW-DF2 has dispersion. The cell keeps the untreated lattice, so a modified layer can be strained. Energies have no zero-point, thermal or spin–orbit terms, and none is a barrier. Against measurements, r²SCAN+rVV10 overbound atoms on metals by a mean 12% of their bonds (28% for halogens), where RPBE erred by 5%, and its shifts of levels were off by 38%. Both missed our marks. No binding energy was checked on a semiconductor. A rebuilt layer's shift of levels depends on the structure that its search ended in, which all the methods share. In 76 such layers a second search moved it by a mean 22% (0.24 eV) in r²SCAN+rVV10, and by up to 2 eV, with a change of sign. It moved 78 plain overlayers' shifts by a mean 4%, and seven of those by 0.05 to 0.5 eV."], "members": [{"member": "Ge(110), with one H on each top Ge atom, at 4.4 per nm²", "r²SCAN+rVV10": 0.02, "RPBE": 0.03, "rev-vdW-DF2": 0.03, "HSE06": 0.04}, {"member": "Si(110), with one H on each top Si atom, at 4.8 per nm²", "r²SCAN+rVV10": 0.05, "RPBE": 0.05, "rev-vdW-DF2": 0.04, "HSE06": 0.06}], "agreement": {"margin": 0.03, "all methods": {"on_each_member's_sign": {"agree": 1, "disagree": 0, "too_close_to_tell": 1}, "on_each_pair's_order": {"agree": 0, "disagree": 0, "too_close_to_tell": 1}}, "RPBE against r²SCAN+rVV10": {"on_each_member's_sign": {"agree": 1, "disagree": 0, "too_close_to_tell": 1}, "on_each_pair's_order": {"agree": 0, "disagree": 0, "too_close_to_tell": 1}, "mean_difference": 0.005, "mean_absolute_difference_as_percent_of_the_mean_size": 14.3, "mean_absolute_difference_in_changes_between_members_as_percent_of_their_mean_size": 33.3}, "rev-vdW-DF2 against r²SCAN+rVV10": {"on_each_member's_sign": {"agree": 1, "disagree": 0, "too_close_to_tell": 1}, "on_each_pair's_order": {"agree": 0, "disagree": 0, "too_close_to_tell": 1}, "mean_difference": 0.0, "mean_absolute_difference_as_percent_of_the_mean_size": 28.6, "mean_absolute_difference_in_changes_between_members_as_percent_of_their_mean_size": 66.7}, "HSE06 against r²SCAN+rVV10": {"on_each_member's_sign": {"agree": 1, "disagree": 0, "too_close_to_tell": 1}, "on_each_pair's_order": {"agree": 0, "disagree": 0, "too_close_to_tell": 1}, "mean_difference": 0.015, "mean_absolute_difference_as_percent_of_the_mean_size": 42.9, "mean_absolute_difference_in_changes_between_members_as_percent_of_their_mean_size": 33.3}}}]}